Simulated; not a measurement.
{"formula": "Ca3Ni4Ga4", "space_group": "I-43m", "property": "relaxed structure and formation energy", "method": {"name": "r²SCAN", "program": "dft", "known_error": "On alloys and other crystals with few anions or none in our tests, it missed measured formation enthalpies by 0.05 eV per atom and volumes by 1.5% on average."}, "notes": ["A learned potential took the relaxation's first steps, and DFT finished it. No distortion of lower symmetry was looked for, except any that an order of spins or orbitals brings, so the crystal may be unstable against one.", "The hull is built from a list of measured and predicted phases of these elements, in the same method. Most of those were relaxed by a learned potential and then loosely by DFT, which in a few left the potential's cell as it was.", "In our tests the cohesive energies of 22 transition metals missed by 0.4 eV per atom on average, and a compound carries its elements' errors in proportion.", "The states at the Fermi level are averaged over about 0.1 eV.", "The formation energy is relative to fcc Ca, ferromagnetic fcc Ni and α-Ga.", "Our list of phases has no other structure of this formula, so none was compared."], "values": {"formation_energy_eV_per_atom": -0.508, "energy_above_hull_meV_per_atom": 0, "cohesive_energy_eV_per_atom": 3.8, "band_gap_eV": 0.0, "states_at_fermi_level_per_eV_per_atom": 0.4, "unenhanced_sommerfeld_coefficient_mJ_per_K2_per_mol_of_atoms": 0.93, "density_g_per_cm3": 5.35, "volume_Å3_per_atom": 17.87, "magnetic_order": "none", "dimensions_of_bonding": 3, "is_polar": false, "nearest_neighbours_Å": {"Ni–Ga": 2.32, "Ca–Ga": 3.01}, "neighbours": {"Ca": "8 Ga (4 at 3.01 and 4 at 3.47 Å), 4 Ni at 3.04 Å and 4 Ca at 3.66 Å", "Ni": "4 Ga (1 at 2.32 and 3 at 2.44 Å), 3 Ni at 2.54 Å and 3 Ca at 3.04 Å", "Ga": "4 Ni (1 at 2.32 and 3 at 2.44 Å) and 6 Ca (3 at 3.01 and 3 at 3.47 Å)"}, "shortest_distances_of_other_pairs_Å": {"Ga–Ga": 3.84}, "lowest_mixture_of_other_formulas": [{"formula": "CaNi3Ga2", "space_group": "P6/mmm", "share_of_atoms": 0.694, "formation_energy_eV_per_atom": -0.461, "structure_is_from": "OQMD"}, {"formula": "Ca8Ga7", "space_group": "P2_13", "share_of_atoms": 0.248, "formation_energy_eV_per_atom": -0.519, "structure_is_by_analogy": true}, {"formula": "Ca3Ni2Ga2", "space_group": "Pbcm", "share_of_atoms": 0.058, "formation_energy_eV_per_atom": -0.414, "structure_is_by_analogy": true}], "energy_above_that_mixture_meV_per_atom": -35}, "structure": {"cell": {"a": 7.326}, "sites": [["Ca", "6b", 0, 0.5, 0.5], ["Ni", "8c", 0.1226, 0.1226, 0.1226], ["Ga", "8c", 0.3053, 0.3053, 0.3053]], "relaxed_in": "r²SCAN", "before_relaxation": {"source": "a calculated one from the Materials Project", "space_group": "I-43m", "cell": {"a": 7.327}, "sites": [["Ca", "6b", 0, 0.5, 0.5], ["Ni", "8c", 0.1224, 0.1224, 0.1224], ["Ga", "8c", 0.305, 0.305, 0.305]]}}, "notes_on_the_results": {"notes": ["The relaxed crystal is itself among the listed phases, one from the Materials Project, and the Materials Project or the COD lists a sample in its space group.", "No lower state came from starting with parallel spins."]}, "run_times": {"relaxation_and_ground_state": ["r²SCAN single point, 5 runs (11 atoms): from 14 s (6×6×6 k-mesh, light settings) to 79 s (6×6×6 k-mesh, spin-polarised, light settings) on 4 vCPUs (Intel Xeon), summing to 3.1 min.", "r²SCAN relaxation (11 atoms, 6×6×6 k-mesh, 5 steps): 70 s on 4 vCPUs (Intel Xeon).", "r²SCAN single point with band energies (11 atoms, 6×6×6 k-mesh, bands at 68 k-points): 37 s on 4 vCPUs (Intel Xeon).", "Together these used 20 vCPU-minutes."]}}